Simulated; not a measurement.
{"material": "amorphous Ba₀.₉Sc₀.₁O₁.₀₅ on 4H-SiC", "family": "amorphous insulators on GaN and silicon carbide", "design": {"channel": "4H-SiC", "host": "Ba", "guest": "Sc", "share": 0.1, "nitrogen": 0}, "what": "one periodic stack of amorphous Ba₀.₉Sc₀.₁O₁.₀₅ and 4H-SiC(0001), with two interfaces", "formula": "Ba37Sc4C120H24O55Si120", "method": "Quenched from the melt with the learned potential PET-MAD, and partly relaxed in r²SCAN with the channel's inner planes held. The barriers use this stack's line-up, HSE06 edges for the channel, and dielectric-dependent PBE0 edges for the vibrating glass. The channel is two mirrored halves, whose backs are capped with hydrogen and face each other across a gap.", "check_against_measurements": {"summary": "Barriers for holes were compared with 18 photoemission values from three groups, mostly of simple oxides on GaN. A change of insulator within one group's values was 0.63 eV off, against 1.03 eV for predicting no change, but among the metal oxides alone it was hardly better than predicting no change. Barriers for electrons failed the same check (1.6 eV off, no better than no change), and oxynitrides, the interface's own dipole and the other properties are unchecked.", "properties": {"barrier for holes": {"bar": "missed, with an error in a change of 0.63 eV, where 0.5 was allowed and predicting no change gives 1.03", "least_change_taken_as_resolved": "0.65 eV"}}, "failed": {"barrier for electrons": "an error in a change of 1.63 eV, against a bar of 0.50 and 1.60 for predicting no change"}}, "known_limit": "Against 12 measured cases on GaN and SiC, ten of this method's conduction edges were within about 0.8 eV, as often high as low. MgO's was about 3 eV too low, and that of an oxide of Al and Ti 1.5 eV too high. So a change in the barrier for electrons between insulators was no better than predicting none.", "caveats": ["By our own rule, a cell is partly crystallised if its cations' strongest Bragg peak is over half a perfect crystal's. Glassy ones have 0.15 to 0.4 of it, and some lie between.", "The hybrid's gaps of these glasses can miss those of real films by about 2 eV either way. Silica's is 9.9 eV against a measured 8.9 (Afanas'ev and Stesmans, 2000), and MgO's barriers on GaN are 2.3 eV for holes and 0.1 for electrons, against a measured 1.2 and 2.8 (Supardan and colleagues, 2019)."], "quench_ps": 13.8, "partly_crystallised": false, "strongest_bragg_peak_of_the_cations": 0.343, "barriers_ev": {"electrons": -0.158, "holes": 0.776}, "r2scan_gap_at_one_k_point_ev": 1.424, "largest_force_left_ev_angstrom": 0.245, "structure_from_learned_potential": {"lattice_angstrom": [[9.228, 5.328, 0.0], [-9.228, 5.328, 0.0], [0.0, 0.0, 53.614]], "sites_fractional": [["Si", 0.0006, 0.502, 0.514], ["Si", 0.1719, 0.8362, 0.5129], ["Si", 0.0034, 0.998, 0.5123], ["Si", 0.1769, 0.3336, 0.5123], ["Si", 0.3339, 0.6681, 0.513], ["Si", 0.3314, 0.1662, 0.5026], ["Si", 0.5, 0.5044, 0.5031], ["Si", 0.6646, 0.8379, 0.5138], ["Si", 0.5086, 0.0145, 0.513], ["Si", 0.6643, 0.342, 0.5122], ["Si", 0.8364, 0.6692, 0.5123], ["Si", 0.8394, 0.1728, 0.5131], ["C", 0.1679, 0.6681, 0.5007], ["C", 0.3372, 0.0024, 0.4992], ["C", 0.1649, 0.1658, 0.4982], ["C", 0.3337, 0.5036, 0.4987], ["C", 0.5001, 0.8392, 0.501], ["C", 0.498, 0.3354, 0.4979], ["C", 0.6685, 0.671, 0.4999], ["C", 0.8349, 0.001, 0.501], ["C", 0.6727, 0.1767, 0.5002], ["C", 0.8341, 0.5023, 0.5002], ["C", 0.0035, 0.8336, 0.4999], ["C", 0.0082, 0.3374, 0.5011], ["Si", 0.1661, 0.6666, 0.4652], ["Si", 0.3336, 0.9987, 0.4636], ["Si", 0.1645, 0.166, 0.4632], ["Si", 0.332, 0.501, 0.4634], ["Si", 0.5003, 0.8352, 0.4653], ["Si", 0.5006, 0.3335, 0.4623], ["Si", 0.6679, 0.6688, 0.4638], ["Si", 0.833, 0.0, 0.4653], ["Si", 0.6687, 0.1686, 0.4649], ["Si", 0.8347, 0.5002, 0.4649], ["Si", 0.0005, 0.8326, 0.4648], ["Si", 0.0011, 0.3343, 0.4653], ["C", 0.1667, 0.5, 0.4525], ["C", 0.3333, 0.8333, 0.4525], ["C", 0.1667, 1.0, 0.4525], ["C", 0.3333, 0.3333, 0.4525], ["C", 0.5, 0.6667, 0.4525], ["C", 0.5, 0.1667, 0.4525], ["C", 0.6667, 0.5, 0.4525], ["C", 0.8333, 0.8333, 0.4525], ["C", 0.6667, 1.0, 0.4525], ["C", 0.8333, 0.3333, 0.4525], ["C", 0.0, 0.6667, 0.4525], ["C", 0.0, 0.1667, 0.4525], ["Si", 0.1667, 0.5, 0.4172], ["Si", 0.3333, 0.8333, 0.4172], ["Si", 0.1667, 1.0, 0.4172], ["Si", 0.3333, 0.3333, 0.4172], ["Si", 0.5, 0.6667, 0.4172], ["Si", 0.5, 0.1667, 0.4172], ["Si", 0.6667, 0.5, 0.4172], ["Si", 0.8333, 0.8333, 0.4172], ["Si", 0.6667, 1.0, 0.4172], ["Si", 0.8333, 0.3333, 0.4172], ["Si", 0.0, 0.6667, 0.4172], ["Si", 0.0, 0.1667, 0.4172], ["C", 0.1667, 0.6667, 0.4054], ["C", 0.3333, 0.0, 0.4054], ["C", 0.1667, 0.1667, 0.4054], ["C", 0.3333, 0.5, 0.4054], ["C", 0.5, 0.8333, 0.4054], ["C", 0.5, 0.3333, 0.4054], ["C", 0.6667, 0.6667, 0.4054], ["C", 0.8333, 0.0, 0.4054], ["C", 0.6667, 0.1667, 0.4054], ["C", 0.8333, 0.5, 0.4054], ["C", 0.0, 0.8333, 0.4054], ["C", 0.0, 0.3333, 0.4054], ["Si", 0.1667, 0.6667, 0.3702], ["Si", 0.3333, 0.0, 0.3702], ["Si", 0.1667, 0.1667, 0.3702], ["Si", 0.3333, 0.5, 0.3702], ["Si", 0.5, 0.8333, 0.3702], ["Si", 0.5, 0.3333, 0.3702], ["Si", 0.6667, 0.6667, 0.3702], ["Si", 0.8333, 0.0, 0.3702], ["Si", 0.6667, 0.1667, 0.3702], ["Si", 0.8333, 0.5, 0.3702], ["Si", 0.0, 0.8333, 0.3702], ["Si", 0.0, 0.3333, 0.3702], ["C", 1.0, 0.5, 0.3586], ["C", 0.1667, 0.8333, 0.3586], ["C", 0.0, 0.0, 0.3586], ["C", 0.1667, 0.3333, 0.3586], ["C", 0.3333, 0.6667, 0.3586], ["C", 0.3333, 0.1667, 0.3586], ["C", 0.5, 0.5, 0.3586], ["C", 0.6667, 0.8333, 0.3586], ["C", 0.5, 1.0, 0.3586], ["C", 0.6667, 0.3333, 0.3586], ["C", 0.8333, 0.6667, 0.3586], ["C", 0.8333, 0.1667, 0.3586], ["Si", 1.0, 0.5, 0.3233], ["Si", 0.1667, 0.8333, 0.3233], ["Si", 0.0, 0.0, 0.3233], ["Si", 0.1667, 0.3333, 0.3233], ["Si", 0.3333, 0.6667, 0.3233], ["Si", 0.3333, 0.1667, 0.3233], ["Si", 0.5, 0.5, 0.3233], ["Si", 0.6667, 0.8333, 0.3233], ["Si", 0.5, 1.0, 0.3233], ["Si", 0.6667, 0.3333, 0.3233], ["Si", 0.8333, 0.6667, 0.3233], ["Si", 0.8333, 0.1667, 0.3233], ["C", 0.1667, 0.6667, 0.3115], ["C", 0.3333, 0.0, 0.3115], ["C", 0.1667, 0.1667, 0.3115], ["C", 0.3333, 0.5, 0.3115], ["C", 0.5, 0.8333, 0.3115], ["C", 0.5, 0.3333, 0.3115], ["C", 0.6667, 0.6667, 0.3115], ["C", 0.8333, 0.0, 0.3115], ["C", 0.6667, 0.1667, 0.3115], ["C", 0.8333, 0.5, 0.3115], ["C", 0.0, 0.8333, 0.3115], ["C", 0.0, 0.3333, 0.3115], ["H", 0.1667, 0.6667, 0.2916], ["H", 0.3333, 0.0, 0.2916], ["H", 0.1667, 0.1667, 0.2916], ["H", 0.3333, 0.5, 0.2916], ["H", 0.5, 0.8333, 0.2916], ["H", 0.5, 0.3333, 0.2916], ["H", 0.6667, 0.6667, 0.2916], ["H", 0.8333, 0.0, 0.2916], ["H", 0.6667, 0.1667, 0.2916], ["H", 0.8333, 0.5, 0.2916], ["H", 0.0, 0.8333, 0.2916], ["H", 0.0, 0.3333, 0.2916], ["Si", 0.0026, 0.5019, 0.9982], ["Si", 0.1658, 0.8354, 0.9968], ["Si", 0.9962, 0.0002, 0.9989], ["Si", 0.1673, 0.3254, 0.999], ["Si", 0.3366, 0.6673, 0.9973], ["Si", 0.3335, 0.1671, 0.9995], ["Si", 0.5007, 0.5006, 0.0071], ["Si", 0.6637, 0.8372, 0.0001], ["Si", 0.5002, 0.003, 0.9982], ["Si", 0.6768, 0.3383, 0.9991], ["Si", 0.8306, 0.6674, 0.9976], ["Si", 0.8356, 0.1686, 0.0089], ["C", 0.1694, 0.6682, 0.0099], ["C", 0.334, 0.0012, 0.0108], ["C", 0.1665, 0.1632, 0.012], ["C", 0.3316, 0.4981, 0.0113], ["C", 0.4976, 0.8352, 0.0112], ["C", 0.5049, 0.3341, 0.0113], ["C", 0.6664, 0.6697, 0.0118], ["C", 0.8319, 0.9995, 0.013], ["C", 0.6673, 0.1687, 0.0121], ["C", 0.8369, 0.5039, 0.0111], ["C", 0.9976, 0.833, 0.0103], ["C", 0.0045, 0.3356, 0.0118], ["Si", 0.1674, 0.6681, 0.0457], ["Si", 0.3322, 0.9988, 0.0461], ["Si", 0.1665, 0.1651, 0.0467], ["Si", 0.3323, 0.5001, 0.0472], ["Si", 0.4983, 0.8336, 0.0464], ["Si", 0.5009, 0.3328, 0.0474], ["Si", 0.6674, 0.6678, 0.0475], ["Si", 0.8332, 0.9989, 0.0481], ["Si", 0.6656, 0.1667, 0.0477], ["Si", 0.8349, 0.5018, 0.0463], ["Si", 0.0005, 0.8331, 0.0458], ["Si", 0.0019, 0.3349, 0.0476], ["C", 0.1667, 0.5, 0.0586], ["C", 0.3333, 0.8333, 0.0586], ["C", 0.1667, 1.0, 0.0586], ["C", 0.3333, 0.3333, 0.0586], ["C", 0.5, 0.6667, 0.0586], ["C", 0.5, 0.1667, 0.0586], ["C", 0.6667, 0.5, 0.0586], ["C", 0.8333, 0.8333, 0.0586], ["C", 0.6667, 1.0, 0.0586], ["C", 0.8333, 0.3333, 0.0586], ["C", 0.0, 0.6667, 0.0586], ["C", 0.0, 0.1667, 0.0586], ["Si", 0.1667, 0.5, 0.0939], ["Si", 0.3333, 0.8333, 0.0939], ["Si", 0.1667, 1.0, 0.0939], ["Si", 0.3333, 0.3333, 0.0939], ["Si", 0.5, 0.6667, 0.0939], ["Si", 0.5, 0.1667, 0.0939], ["Si", 0.6667, 0.5, 0.0939], ["Si", 0.8333, 0.8333, 0.0939], ["Si", 0.6667, 1.0, 0.0939], ["Si", 0.8333, 0.3333, 0.0939], ["Si", 0.0, 0.6667, 0.0939], ["Si", 0.0, 0.1667, 0.0939], ["C", 0.1667, 0.6667, 0.1057], ["C", 0.3333, 0.0, 0.1057], ["C", 0.1667, 0.1667, 0.1057], ["C", 0.3333, 0.5, 0.1057], ["C", 0.5, 0.8333, 0.1057], ["C", 0.5, 0.3333, 0.1057], ["C", 0.6667, 0.6667, 0.1057], ["C", 0.8333, 0.0, 0.1057], ["C", 0.6667, 0.1667, 0.1057], ["C", 0.8333, 0.5, 0.1057], ["C", 0.0, 0.8333, 0.1057], ["C", 0.0, 0.3333, 0.1057], ["Si", 0.1667, 0.6667, 0.1409], ["Si", 0.3333, 0.0, 0.1409], ["Si", 0.1667, 0.1667, 0.1409], ["Si", 0.3333, 0.5, 0.1409], ["Si", 0.5, 0.8333, 0.1409], ["Si", 0.5, 0.3333, 0.1409], ["Si", 0.6667, 0.6667, 0.1409], ["Si", 0.8333, 0.0, 0.1409], ["Si", 0.6667, 0.1667, 0.1409], ["Si", 0.8333, 0.5, 0.1409], ["Si", 0.0, 0.8333, 0.1409], ["Si", 0.0, 0.3333, 0.1409], ["C", 1.0, 0.5, 0.1525], ["C", 0.1667, 0.8333, 0.1525], ["C", 0.0, 0.0, 0.1525], ["C", 0.1667, 0.3333, 0.1525], ["C", 0.3333, 0.6667, 0.1525], ["C", 0.3333, 0.1667, 0.1525], ["C", 0.5, 0.5, 0.1525], ["C", 0.6667, 0.8333, 0.1525], ["C", 0.5, 1.0, 0.1525], ["C", 0.6667, 0.3333, 0.1525], ["C", 0.8333, 0.6667, 0.1525], ["C", 0.8333, 0.1667, 0.1525], ["Si", 1.0, 0.5, 0.1878], ["Si", 0.1667, 0.8333, 0.1878], ["Si", 0.0, 0.0, 0.1878], ["Si", 0.1667, 0.3333, 0.1878], ["Si", 0.3333, 0.6667, 0.1878], ["Si", 0.3333, 0.1667, 0.1878], ["Si", 0.5, 0.5, 0.1878], ["Si", 0.6667, 0.8333, 0.1878], ["Si", 0.5, 1.0, 0.1878], ["Si", 0.6667, 0.3333, 0.1878], ["Si", 0.8333, 0.6667, 0.1878], ["Si", 0.8333, 0.1667, 0.1878], ["C", 0.1667, 0.6667, 0.1996], ["C", 0.3333, 0.0, 0.1996], ["C", 0.1667, 0.1667, 0.1996], ["C", 0.3333, 0.5, 0.1996], ["C", 0.5, 0.8333, 0.1996], ["C", 0.5, 0.3333, 0.1996], ["C", 0.6667, 0.6667, 0.1996], ["C", 0.8333, 0.0, 0.1996], ["C", 0.6667, 0.1667, 0.1996], ["C", 0.8333, 0.5, 0.1996], ["C", 0.0, 0.8333, 0.1996], ["C", 0.0, 0.3333, 0.1996], ["H", 0.1667, 0.6667, 0.2196], ["H", 0.3333, 0.0, 0.2196], ["H", 0.1667, 0.1667, 0.2196], ["H", 0.3333, 0.5, 0.2196], ["H", 0.5, 0.8333, 0.2196], ["H", 0.5, 0.3333, 0.2196], ["H", 0.6667, 0.6667, 0.2196], ["H", 0.8333, 0.0, 0.2196], ["H", 0.6667, 0.1667, 0.2196], ["H", 0.8333, 0.5, 0.2196], ["H", 0.0, 0.8333, 0.2196], ["H", 0.0, 0.3333, 0.2196], ["O", 0.8154, 0.8974, 0.6608], ["Ba", 0.7813, 0.0958, 0.9482], ["Sc", 0.3526, 0.9498, 0.6882], ["Ba", 0.5932, 0.5796, 0.5666], ["O", 0.4522, 0.1667, 0.693], ["O", 0.4497, 0.8844, 0.6637], ["O", 0.3694, 0.6269, 0.6099], ["Ba", 0.5899, 0.673, 0.9385], ["Ba", 0.6284, 0.1091, 0.889], ["O", 0.7223, 0.4227, 0.7177], ["O", 0.5817, 0.4215, 0.9257], ["Ba", 0.0674, 0.64, 0.8005], ["O", 0.9725, 0.4997, 0.6095], ["O", 0.0843, 0.7277, 0.7554], ["O", 0.6857, 0.0812, 0.608], ["Ba", 0.905, 0.2306, 0.8075], ["Ba", 0.2801, 0.4678, 0.8028], ["O", 0.5763, 0.5092, 0.6695], ["Ba", 0.9054, 0.6983, 0.7203], ["Ba", 0.743, 0.2925, 0.5732], ["O", 0.9728, 0.0097, 0.9698], ["Ba", 0.7616, 0.5503, 0.6304], ["O", 0.0167, 0.4203, 0.7783], ["O", 0.1444, 0.9938, 0.7293], ["Ba", 0.2797, 0.1397, 0.5663], ["Ba", 0.5016, 0.1263, 0.6311], ["O", 0.1652, 0.8807, 0.6708], ["Ba", 0.3365, 0.286, 0.7353], ["O", 0.8249, 0.6727, 0.542], ["Ba", 0.0556, 0.9858, 0.6298], ["Ba", 0.0433, 0.0674, 0.6897], ["O", 0.0862, 0.4773, 0.8341], ["O", 0.9928, 0.5026, 0.5442], ["O", 0.1974, 0.2659, 0.9061], ["O", 0.3575, 0.513, 0.7539], ["O", 0.5478, 0.36, 0.6046], ["Ba", 0.6268, 0.839, 0.6265], ["O", 0.9982, 0.4848, 0.9686], ["Ba", 0.6261, 0.1728, 0.7388], ["O", 0.2218, 0.3287, 0.5409], ["O", 0.3889, 0.8922, 0.7242], ["Ba", 0.8595, 0.5236, 0.9343], ["Sc", 0.5125, 0.2418, 0.9458], ["Ba", 0.121, 0.4869, 0.7369], ["Ba", 0.1456, 0.0607, 0.937], ["O", 0.7086, 0.0518, 0.7726], ["O", 0.3898, 0.0906, 0.7688], ["O", 0.1301, 0.1905, 0.597], ["Ba", 0.6092, 0.7535, 0.6878], ["O", 0.6261, 0.3608, 0.5408], ["Ba", 0.527, 0.7774, 0.7539], ["Sc", 0.2496, 0.9193, 0.7471], ["O", 0.3508, 0.6573, 0.9675], ["Ba", 0.2606, 0.1287, 0.8196], ["O", 0.8443, 0.179, 0.5431], ["O", 0.1969, 0.8536, 0.5427], ["O", 0.7264, 0.3303, 0.6579], ["O", 0.6545, 0.8266, 0.5438], ["O", 0.8018, 0.6558, 0.9682], ["O", 0.2329, 0.6285, 0.8967], ["O", 0.3482, 0.1862, 0.9695], ["Ba", 0.1523, 0.4422, 0.5753], ["O", 0.6173, 0.9163, 0.916], ["O", 0.3292, 0.3415, 0.8417], ["O", 0.8688, 0.3025, 0.9114], ["O", 0.0854, 0.2446, 0.726], ["Ba", 0.9108, 0.2698, 0.6377], ["O", 0.5186, 0.0273, 0.9684], ["Ba", 0.4118, 0.3041, 0.8859], ["Ba", 0.5017, 0.001, 0.8037], ["O", 0.1192, 0.2349, 0.6541], ["O", 0.3467, 0.7423, 0.8023], ["Ba", 0.8646, 0.0073, 0.5732], ["Ba", 0.3475, 0.7325, 0.8568], ["Ba", 0.0059, 0.7152, 0.5746], ["O", 0.1666, 0.3129, 0.9697], ["O", 0.3317, 0.6445, 0.5427], ["Ba", 0.3511, 0.8434, 0.9337], ["O", 0.2498, 0.9208, 0.6049], ["O", 0.1679, 0.8445, 0.9669], ["O", 0.4565, 0.0036, 0.8504], ["O", 0.6706, 0.8495, 0.9707], ["Ba", 0.9493, 0.042, 0.7558], ["Ba", 0.3474, 0.3958, 0.6315], ["Ba", 0.4148, 0.8522, 0.5725], ["O", 0.5121, 0.0447, 0.5424], ["Ba", 0.2087, 0.7182, 0.6352], ["O", 0.7955, 0.7636, 0.6], ["Ba", 0.0734, 0.369, 0.8764], ["Ba", 0.1562, 0.4484, 0.9352], ["O", 0.0327, 0.0082, 0.5418], ["Sc", 0.6211, 0.3636, 0.685], ["O", 0.0843, 0.1601, 0.7976], ["O", 0.4255, 0.107, 0.9174], ["O", 0.7504, 0.8126, 0.7281], ["O", 0.6851, 0.3284, 0.9691]]}, "structure_after_r2scan": {"lattice_angstrom": [[9.228, 5.328, 0.0], [-9.228, 5.328, 0.0], [0.0, 0.0, 53.614]], "sites_fractional": [["Si", 0.9992, 0.4983, 0.5135], ["Si", 0.1691, 0.8327, 0.5129], ["Si", 0.0023, 0.9962, 0.512], ["Si", 0.1786, 0.3311, 0.5121], ["Si", 0.3312, 0.6643, 0.5126], ["Si", 0.3307, 0.1647, 0.5027], ["Si", 0.4988, 0.5017, 0.5029], ["Si", 0.6621, 0.8333, 0.5134], ["Si", 0.5065, 0.0103, 0.5131], ["Si", 0.6647, 0.3393, 0.5122], ["Si", 0.8357, 0.6673, 0.512], ["Si", 0.8393, 0.1691, 0.5136], ["C", 0.1661, 0.6655, 0.5004], ["C", 0.3358, 0.0004, 0.4995], ["C", 0.1642, 0.1634, 0.4979], ["C", 0.3333, 0.5016, 0.4983], ["C", 0.4982, 0.8362, 0.5009], ["C", 0.4981, 0.3333, 0.4978], ["C", 0.6675, 0.6684, 0.4997], ["C", 0.8332, 0.9982, 0.501], ["C", 0.6721, 0.1736, 0.5006], ["C", 0.8334, 0.5003, 0.5], ["C", 0.0023, 0.8317, 0.4997], ["C", 0.0077, 0.3343, 0.5012], ["Si", 0.1658, 0.6662, 0.4652], ["Si", 0.3332, 0.9985, 0.4637], ["Si", 0.1644, 0.1653, 0.4631], ["Si", 0.3322, 0.5009, 0.4632], ["Si", 0.5, 0.8348, 0.4653], ["Si", 0.5005, 0.3331, 0.4623], ["Si", 0.6675, 0.6681, 0.4637], ["Si", 0.8326, 0.9995, 0.4653], ["Si", 0.6691, 0.1682, 0.4652], ["Si", 0.8346, 0.4997, 0.4649], ["Si", 0.0002, 0.8319, 0.4648], ["Si", 0.0015, 0.3336, 0.4655], ["C", 0.1667, 0.5, 0.4525], ["C", 0.3333, 0.8333, 0.4525], ["C", 0.1667, 1.0, 0.4525], ["C", 0.3333, 0.3333, 0.4525], ["C", 0.5, 0.6667, 0.4525], ["C", 0.5, 0.1667, 0.4525], ["C", 0.6667, 0.5, 0.4525], ["C", 0.8333, 0.8333, 0.4525], ["C", 0.6667, 1.0, 0.4525], ["C", 0.8333, 0.3333, 0.4525], ["C", 0.0, 0.6667, 0.4525], ["C", 0.0, 0.1667, 0.4525], ["Si", 0.1667, 0.5, 0.4172], ["Si", 0.3333, 0.8333, 0.4172], ["Si", 0.1667, 1.0, 0.4172], ["Si", 0.3333, 0.3333, 0.4172], ["Si", 0.5, 0.6667, 0.4172], ["Si", 0.5, 0.1667, 0.4172], ["Si", 0.6667, 0.5, 0.4172], ["Si", 0.8333, 0.8333, 0.4172], ["Si", 0.6667, 1.0, 0.4172], ["Si", 0.8333, 0.3333, 0.4172], ["Si", 0.0, 0.6667, 0.4172], ["Si", 0.0, 0.1667, 0.4172], ["C", 0.1667, 0.6667, 0.4054], ["C", 0.3333, 0.0, 0.4054], ["C", 0.1667, 0.1667, 0.4054], ["C", 0.3333, 0.5, 0.4054], ["C", 0.5, 0.8333, 0.4054], ["C", 0.5, 0.3333, 0.4054], ["C", 0.6667, 0.6667, 0.4054], ["C", 0.8333, 0.0, 0.4054], ["C", 0.6667, 0.1667, 0.4054], ["C", 0.8333, 0.5, 0.4054], ["C", 0.0, 0.8333, 0.4054], ["C", 0.0, 0.3333, 0.4054], ["Si", 0.1667, 0.6667, 0.3702], ["Si", 0.3333, 0.0, 0.3702], ["Si", 0.1667, 0.1667, 0.3702], ["Si", 0.3333, 0.5, 0.3702], ["Si", 0.5, 0.8333, 0.3702], ["Si", 0.5, 0.3333, 0.3702], ["Si", 0.6667, 0.6667, 0.3702], ["Si", 0.8333, 0.0, 0.3702], ["Si", 0.6667, 0.1667, 0.3702], ["Si", 0.8333, 0.5, 0.3702], ["Si", 0.0, 0.8333, 0.3702], ["Si", 0.0, 0.3333, 0.3702], ["C", 1.0, 0.5, 0.3586], ["C", 0.1667, 0.8333, 0.3586], ["C", 0.0, 0.0, 0.3586], ["C", 0.1667, 0.3333, 0.3586], ["C", 0.3333, 0.6667, 0.3586], ["C", 0.3333, 0.1667, 0.3586], ["C", 0.5, 0.5, 0.3586], ["C", 0.6667, 0.8333, 0.3586], ["C", 0.5, 1.0, 0.3586], ["C", 0.6667, 0.3333, 0.3586], ["C", 0.8333, 0.6667, 0.3586], ["C", 0.8333, 0.1667, 0.3586], ["Si", 1.0, 0.5, 0.3233], ["Si", 0.1667, 0.8333, 0.3233], ["Si", 0.0, 0.0, 0.3233], ["Si", 0.1667, 0.3333, 0.3233], ["Si", 0.3333, 0.6667, 0.3233], ["Si", 0.3333, 0.1667, 0.3233], ["Si", 0.5, 0.5, 0.3233], ["Si", 0.6667, 0.8333, 0.3233], ["Si", 0.5, 1.0, 0.3233], ["Si", 0.6667, 0.3333, 0.3233], ["Si", 0.8333, 0.6667, 0.3233], ["Si", 0.8333, 0.1667, 0.3233], ["C", 0.1667, 0.6667, 0.3115], ["C", 0.3333, 0.0, 0.3115], ["C", 0.1667, 0.1667, 0.3115], ["C", 0.3333, 0.5, 0.3115], ["C", 0.5, 0.8333, 0.3115], ["C", 0.5, 0.3333, 0.3115], ["C", 0.6667, 0.6667, 0.3115], ["C", 0.8333, 0.0, 0.3115], ["C", 0.6667, 0.1667, 0.3115], ["C", 0.8333, 0.5, 0.3115], ["C", 0.0, 0.8333, 0.3115], ["C", 0.0, 0.3333, 0.3115], ["H", 0.1667, 0.6667, 0.2916], ["H", 0.3333, 0.0, 0.2916], ["H", 0.1667, 0.1667, 0.2916], ["H", 0.3333, 0.5, 0.2916], ["H", 0.5, 0.8333, 0.2916], ["H", 0.5, 0.3333, 0.2916], ["H", 0.6667, 0.6667, 0.2916], ["H", 0.8333, 0.0, 0.2916], ["H", 0.6667, 0.1667, 0.2916], ["H", 0.8333, 0.5, 0.2916], ["H", 0.0, 0.8333, 0.2916], ["H", 0.0, 0.3333, 0.2916], ["Si", 0.001, 0.5005, 0.998], ["Si", 0.1631, 0.8353, 0.9974], ["Si", 0.9938, 0.9974, 0.9991], ["Si", 0.1645, 0.3228, 0.999], ["Si", 0.3354, 0.6667, 0.998], ["Si", 0.3333, 0.1664, 0.9994], ["Si", 0.4993, 0.4993, 0.0069], ["Si", 0.6625, 0.8362, 0.0004], ["Si", 0.4974, 0.0004, 0.9982], ["Si", 0.6741, 0.3363, 0.9989], ["Si", 0.829, 0.6652, 0.9975], ["Si", 0.8343, 0.1671, 0.0082], ["C", 0.1677, 0.6675, 0.0099], ["C", 0.3327, 0.0003, 0.0109], ["C", 0.1655, 0.1614, 0.0118], ["C", 0.3296, 0.4962, 0.0112], ["C", 0.4964, 0.834, 0.0115], ["C", 0.5035, 0.3331, 0.0114], ["C", 0.6654, 0.6686, 0.0118], ["C", 0.8308, 0.9988, 0.0131], ["C", 0.6657, 0.1668, 0.0117], ["C", 0.8354, 0.5021, 0.0108], ["C", 0.9952, 0.8312, 0.0106], ["C", 0.0027, 0.3345, 0.0116], ["Si", 0.1669, 0.6678, 0.0457], ["Si", 0.332, 0.9987, 0.0461], ["Si", 0.1664, 0.1644, 0.0466], ["Si", 0.3321, 0.4993, 0.0472], ["Si", 0.498, 0.8334, 0.0464], ["Si", 0.5008, 0.3329, 0.0474], ["Si", 0.6669, 0.6673, 0.0474], ["Si", 0.8329, 0.9993, 0.048], ["Si", 0.6657, 0.1662, 0.0475], ["Si", 0.8347, 0.5014, 0.0461], ["Si", 0.9998, 0.8325, 0.0459], ["Si", 0.0011, 0.3342, 0.0474], ["C", 0.1667, 0.5, 0.0586], ["C", 0.3333, 0.8333, 0.0586], ["C", 0.1667, 1.0, 0.0586], ["C", 0.3333, 0.3333, 0.0586], ["C", 0.5, 0.6667, 0.0586], ["C", 0.5, 0.1667, 0.0586], ["C", 0.6667, 0.5, 0.0586], ["C", 0.8333, 0.8333, 0.0586], ["C", 0.6667, 1.0, 0.0586], ["C", 0.8333, 0.3333, 0.0586], ["C", 0.0, 0.6667, 0.0586], ["C", 0.0, 0.1667, 0.0586], ["Si", 0.1667, 0.5, 0.0939], ["Si", 0.3333, 0.8333, 0.0939], ["Si", 0.1667, 1.0, 0.0939], ["Si", 0.3333, 0.3333, 0.0939], ["Si", 0.5, 0.6667, 0.0939], ["Si", 0.5, 0.1667, 0.0939], ["Si", 0.6667, 0.5, 0.0939], ["Si", 0.8333, 0.8333, 0.0939], ["Si", 0.6667, 1.0, 0.0939], ["Si", 0.8333, 0.3333, 0.0939], ["Si", 0.0, 0.6667, 0.0939], ["Si", 0.0, 0.1667, 0.0939], ["C", 0.1667, 0.6667, 0.1057], ["C", 0.3333, 0.0, 0.1057], ["C", 0.1667, 0.1667, 0.1057], ["C", 0.3333, 0.5, 0.1057], ["C", 0.5, 0.8333, 0.1057], ["C", 0.5, 0.3333, 0.1057], ["C", 0.6667, 0.6667, 0.1057], ["C", 0.8333, 0.0, 0.1057], ["C", 0.6667, 0.1667, 0.1057], ["C", 0.8333, 0.5, 0.1057], ["C", 0.0, 0.8333, 0.1057], ["C", 0.0, 0.3333, 0.1057], ["Si", 0.1667, 0.6667, 0.1409], ["Si", 0.3333, 0.0, 0.1409], ["Si", 0.1667, 0.1667, 0.1409], ["Si", 0.3333, 0.5, 0.1409], ["Si", 0.5, 0.8333, 0.1409], ["Si", 0.5, 0.3333, 0.1409], ["Si", 0.6667, 0.6667, 0.1409], ["Si", 0.8333, 0.0, 0.1409], ["Si", 0.6667, 0.1667, 0.1409], ["Si", 0.8333, 0.5, 0.1409], ["Si", 0.0, 0.8333, 0.1409], ["Si", 0.0, 0.3333, 0.1409], ["C", 1.0, 0.5, 0.1525], ["C", 0.1667, 0.8333, 0.1525], ["C", 0.0, 0.0, 0.1525], ["C", 0.1667, 0.3333, 0.1525], ["C", 0.3333, 0.6667, 0.1525], ["C", 0.3333, 0.1667, 0.1525], ["C", 0.5, 0.5, 0.1525], ["C", 0.6667, 0.8333, 0.1525], ["C", 0.5, 1.0, 0.1525], ["C", 0.6667, 0.3333, 0.1525], ["C", 0.8333, 0.6667, 0.1525], ["C", 0.8333, 0.1667, 0.1525], ["Si", 1.0, 0.5, 0.1878], ["Si", 0.1667, 0.8333, 0.1878], ["Si", 0.0, 0.0, 0.1878], ["Si", 0.1667, 0.3333, 0.1878], ["Si", 0.3333, 0.6667, 0.1878], ["Si", 0.3333, 0.1667, 0.1878], ["Si", 0.5, 0.5, 0.1878], ["Si", 0.6667, 0.8333, 0.1878], ["Si", 0.5, 1.0, 0.1878], ["Si", 0.6667, 0.3333, 0.1878], ["Si", 0.8333, 0.6667, 0.1878], ["Si", 0.8333, 0.1667, 0.1878], ["C", 0.1667, 0.6667, 0.1996], ["C", 0.3333, 0.0, 0.1996], ["C", 0.1667, 0.1667, 0.1996], ["C", 0.3333, 0.5, 0.1996], ["C", 0.5, 0.8333, 0.1996], ["C", 0.5, 0.3333, 0.1996], ["C", 0.6667, 0.6667, 0.1996], ["C", 0.8333, 0.0, 0.1996], ["C", 0.6667, 0.1667, 0.1996], ["C", 0.8333, 0.5, 0.1996], ["C", 0.0, 0.8333, 0.1996], ["C", 0.0, 0.3333, 0.1996], ["H", 0.1667, 0.6667, 0.2196], ["H", 0.3333, 0.0, 0.2196], ["H", 0.1667, 0.1667, 0.2196], ["H", 0.3333, 0.5, 0.2196], ["H", 0.5, 0.8333, 0.2196], ["H", 0.5, 0.3333, 0.2196], ["H", 0.6667, 0.6667, 0.2196], ["H", 0.8333, 0.0, 0.2196], ["H", 0.6667, 0.1667, 0.2196], ["H", 0.8333, 0.5, 0.2196], ["H", 0.0, 0.8333, 0.2196], ["H", 0.0, 0.3333, 0.2196], ["O", 0.7897, 0.8141, 0.6607], ["Ba", 0.7614, 0.0831, 0.9469], ["Sc", 0.3391, 0.8899, 0.6883], ["Ba", 0.586, 0.5659, 0.5653], ["O", 0.4516, 0.1054, 0.6941], ["O", 0.4339, 0.8214, 0.6641], ["O", 0.3532, 0.5848, 0.6087], ["Ba", 0.5869, 0.6653, 0.9402], ["Ba", 0.5697, 0.0641, 0.887], ["O", 0.7187, 0.3579, 0.7185], ["O", 0.5603, 0.4133, 0.9256], ["Ba", 0.0743, 0.5926, 0.8015], ["O", 0.9521, 0.4599, 0.6092], ["O", 0.0667, 0.6615, 0.7563], ["O", 0.6661, 0.0374, 0.6076], ["Ba", 0.8964, 0.1736, 0.81], ["Ba", 0.2757, 0.4069, 0.8035], ["O", 0.5561, 0.4421, 0.6718], ["Ba", 0.8799, 0.6329, 0.7237], ["Ba", 0.7213, 0.2621, 0.5736], ["O", 0.9663, 0.0029, 0.97], ["Ba", 0.7365, 0.5055, 0.6315], ["O", 0.0176, 0.3652, 0.7818], ["O", 0.1276, 0.9272, 0.7293], ["Ba", 0.273, 0.1195, 0.5659], ["Ba", 0.4792, 0.0796, 0.6322], ["O", 0.1627, 0.842, 0.6687], ["Ba", 0.3129, 0.2175, 0.7336], ["O", 0.8235, 0.6722, 0.5417], ["Ba", 0.0373, 0.9347, 0.6289], ["Ba", 0.0131, 0.9936, 0.69], ["O", 0.0948, 0.4446, 0.8379], ["O", 0.9882, 0.4941, 0.5437], ["O", 0.168, 0.2734, 0.9047], ["O", 0.3391, 0.4437, 0.7532], ["O", 0.5201, 0.3067, 0.6055], ["Ba", 0.6078, 0.7929, 0.627], ["O", 0.9989, 0.484, 0.9681], ["Ba", 0.6093, 0.1059, 0.7389], ["O", 0.2306, 0.325, 0.5402], ["O", 0.369, 0.8261, 0.7241], ["Ba", 0.8516, 0.5143, 0.9339], ["Sc", 0.5103, 0.2349, 0.9444], ["Ba", 0.0961, 0.4175, 0.7388], ["Ba", 0.1434, 0.0785, 0.9382], ["O", 0.7043, 0.9996, 0.7742], ["O", 0.3734, 0.0196, 0.7698], ["O", 0.1161, 0.1585, 0.5969], ["Ba", 0.5843, 0.684, 0.6886], ["O", 0.627, 0.3561, 0.5409], ["Ba", 0.5011, 0.7103, 0.7543], ["Sc", 0.2326, 0.8528, 0.7475], ["O", 0.3503, 0.657, 0.968], ["Ba", 0.2615, 0.0661, 0.8198], ["O", 0.8457, 0.1716, 0.5436], ["O", 0.1901, 0.8467, 0.5427], ["O", 0.7147, 0.2817, 0.6569], ["O", 0.6468, 0.8158, 0.5434], ["O", 0.7988, 0.6514, 0.968], ["O", 0.143, 0.6004, 0.8988], ["O", 0.3523, 0.1874, 0.9692], ["Ba", 0.1379, 0.4196, 0.5738], ["O", 0.5816, 0.8832, 0.9148], ["O", 0.3718, 0.2949, 0.838], ["O", 0.7855, 0.2641, 0.9116], ["O", 0.06, 0.1756, 0.7263], ["Ba", 0.8961, 0.2271, 0.6359], ["O", 0.5105, 0.0196, 0.9682], ["Ba", 0.3893, 0.2992, 0.8856], ["Ba", 0.4939, 0.9371, 0.8042], ["O", 0.0916, 0.1667, 0.654], ["O", 0.3462, 0.6821, 0.7972], ["Ba", 0.8546, 0.984, 0.5729], ["Ba", 0.2977, 0.676, 0.8617], ["Ba", 0.9958, 0.6887, 0.5741], ["O", 0.1609, 0.305, 0.9695], ["O", 0.324, 0.6352, 0.5422], ["Ba", 0.3254, 0.8355, 0.9356], ["O", 0.2359, 0.8798, 0.6049], ["O", 0.1614, 0.8465, 0.9676], ["O", 0.393, 0.9308, 0.848], ["O", 0.6671, 0.8483, 0.971], ["Ba", 0.9315, 0.9804, 0.7577], ["Ba", 0.318, 0.3419, 0.6302], ["Ba", 0.4105, 0.8363, 0.5723], ["O", 0.5076, 0.0353, 0.5427], ["Ba", 0.1926, 0.672, 0.6345], ["O", 0.7782, 0.7236, 0.599], ["Ba", 0.9998, 0.3406, 0.8809], ["Ba", 0.1717, 0.462, 0.937], ["O", 0.0306, 0.0068, 0.5414], ["Sc", 0.6139, 0.3042, 0.6858], ["O", 0.0679, 0.099, 0.8005], ["O", 0.398, 0.0953, 0.9169], ["O", 0.7325, 0.7568, 0.7288], ["O", 0.6791, 0.3248, 0.9689]]}, "definitions": "The barrier for holes is the channel's valence edge less the insulator's, and that for electrons is the insulator's conduction edge less the channel's. By our own rule, the glass's valence edge passes over one filled level for every 20 anions, which in oxides usually puts it 0.2 to 0.7 eV under the highest, and with nitrogen can put it further. Its conduction edge passes over up to as many empty levels that are spread over fewer than ten atoms.", "run_times": ["r²SCAN and HSE06 on the channel's crystal (8 atoms): 8 s on 16 vCPUs (Intel Xeon).", "melt, quench and vibrations of the glass with PET-MAD, 6 runs (90 atoms): 1,716 to 1,867 s each on 4 vCPUs (AMD EPYC).", "r²SCAN relaxation of the glass in the DFT code, 6 runs (90 atoms): 319 to 1,133 s each on 16 vCPUs (AMD EPYC, Intel Xeon).", "levels of the glass in the DFT code, once with HSE06 and twice with dielectric-dependent PBE0, 6 runs (90 atoms): 397 to 1,389 s each on 16 vCPUs (AMD EPYC, Intel Xeon).", "melt and quench of the insulator on the channel with PET-MAD, 10 runs (264 atoms): 833 to 2,689 s each on 16 vCPUs (AMD EPYC, Intel Xeon).", "r²SCAN relaxation of the stack in the DFT code, 10 runs (360 atoms): 315 to 675 s each on 16 vCPUs (AMD EPYC, Intel Xeon)."]}